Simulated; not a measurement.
{"step": "AlH(CH3)Cl* → AlH(CH3)* + Cl*", "face": "NiAl(110)", "about": "Part of a network of reactions for the thermal atomic layer deposition of NiAl on itself. The slab was cut from the crystal at rev-vdW-DF2's lattice (a = 2.881 Å), and is 6.2 Å thick, with its lowest 50% of atoms held and Al and Ni outermost. In rev-vdW-DF2 it had the lowest surface energy of 8 endings of 5 low-index faces that aren't polar, each in its smallest cell, at chemical potentials midway between those of the film's equilibria with its two neighbouring solids. In rev-vdW-DF2's tests of this slab with Cl, CO and an adatom, a finer k-mesh than the energies' moved an energy of adsorption by up to 0.02 eV (1.2%), a wider cell (where the site was the same) by 0.01 eV (1.1%), and more held layers by 0.04 eV (2.9%), where the percentages are of those energies' mean size.", "method": "Plane-wave PAW DFT in our DFT code. rev-vdW-DF2 made the structures and vibrations, from starts that learned potentials proposed, and r²SCAN+rVV10, optB88-vdW and RPBE are single points on those structures. optB88-vdW is close kin to rev-vdW-DF2, so their agreement shows little, and RPBE has no dispersion, so it binds large fragments too weakly. A star marks what is adsorbed. Each fragment is alone in its cell on a clean face, where a film that grows is crowded and rough. Energies are electronic, with no zero-point energy unless they say so. The slab is Al32Ni32, with its lowest 32 atoms held, in a cell of 0.94 nm² by 25 Å, with a dipole correction. Its k-mesh is 2×2 shifted for structures and 3×3 for energies, which are extrapolated from a Gaussian smearing of 0.2 eV. Each energy had a search for lower electronic states. rev-vdW-DF2's also tested for a magnet, and the other methods have spin only where it found one. Wavenumbers are with the slab held still, so by the reduced mass the stretch of a bond to one of its atoms is too low, by up to about half where that atom is much the lighter. Reactants and products are each at their lowest found, and apart, from runs that aren't among those timed here. Free molecules and solids were relaxed in rev-vdW-DF2 too, in cells and meshes of their own, and each method has one cutoff for them and the slab. Atoms count as bonded within 1.22 times the sum of their covalent radii plus 0.1 Å, and hollows of different stacking aren't told apart.", "search": "The learned potential PET-MAD began 18 scans and 40 guesses with the bonds half made, and refined the lowest, which it also tried at 24 other places. Another learned potential climbed from 32 copies of the lowest tops. DFT tried 2 of the lowest paths, and a lower one may exist. Moves between sites and conformers are taken to be faster than the step. One calculator jumped between all these structures, which is the likely cause of any warning on its trajectory's energy.", "known_errors": ["Against 15 barriers of small molecules on Ru, Rh, Ir and NiAl, derived from measurements (three are those of functionals that match molecular beams, one of them RPBE), the mean absolute error was 0.41 eV (46% of the mean size) in rev-vdW-DF2, 0.50 (55%) in r²SCAN+rVV10, 0.35 (39%) in optB88-vdW and 0.16 (18%) in RPBE. On average rev-vdW-DF2 put the 7 from the gas 0.56 eV (77%) too low, the 5 splittings on the surface 0.29 eV (31%) too low and the 3 recombinations 0.28 eV (22%) too high. In rev-vdW-DF2, 29 differences between them of over 0.2 eV (0.87 on average) were 58% off, and 86% had the right sign. So rev-vdW-DF2 missed our pass mark (0.2 eV and 25%, with differences under 50% off and 85% right in sign). RPBE met it. Trends between faces are barely tested. No measured case had a halogen, a precursor or a large ligand, or was on Mo or a silicide.", "In all 26 whole reactions that were checked against tabulated enthalpies (of metal halides, carbonyls and RuO₄), all four methods put the way from the gaseous precursor to the film too far uphill, by a mean 1.6 to 1.9 eV a molecule (47% to 57% of the mean size). Their spread doesn't show this error, and how it's shared among the steps is unknown.", "A random 162 steps were searched again on PET-MAD alone, about three times as hard and from another seed. In rev-vdW-DF2 its top was over 0.1 eV lower (about 14% of a typical barrier) in 24, and that much higher in 11. Only 10 of the lower ones were converged saddles that lead to the products, and those were at most 0.5 eV lower.", "As a test of the program alone, VASP made r²SCAN+rVV10 single points on the same structures for 1099 steps of smaller fragments without spin. Its barriers differed from our DFT code's by a mean 0.004 eV (0.6% of their mean size), and by at most 0.03."], "outcome": "The top is a saddle that was converged on DFT's forces, with a negative curvature along its mode. DFT relaxations from its two sides gave the structures before and after it. Those could stop at 0.05 eV/Å, so either may be a shelf and no true minimum.", "top_above_the_reactants_eV": {"rev-vdW-DF2": 0.56, "r²SCAN+rVV10": 0.5, "optB88-vdW": 0.62, "RPBE": 0.63, "range": "0.13 eV, 23% of their mean size (0.12 eV without RPBE)"}, "top_above_the_free_molecule_eV": {"rev-vdW-DF2": -1.38, "r²SCAN+rVV10": -1.76, "optB88-vdW": -1.25, "RPBE": -0.56, "range": "1.20 eV, 97% of their mean size (0.51 eV without RPBE)", "signs": "agree"}, "reaction_energy_eV": {"rev-vdW-DF2": 0.43, "r²SCAN+rVV10": 0.35, "optB88-vdW": 0.48, "RPBE": 0.5, "range": "0.15 eV, 34% of their mean size (0.13 eV without RPBE)", "signs": "agree"}, "rates": {"about": "By transition-state theory, at kT/h over the highest in free energy of the top and the two sides, with no tunnelling, diffusion or count of equivalent paths. Where two fragments meet, a constant is per site, and is to be multiplied by both coverages. The adsorbate's atoms vibrate harmonically on a rigid slab, with imaginary modes and those under 50 cm⁻¹ raised to that, which understates the entropy of what is loosely bound.", "°C": [200, 300, 400], "forward": {"rev-vdW-DF2_zero_point_change_to_the_top_eV": -0.02, "rev-vdW-DF2_prefactor_over_the_top_at_300_°C_per_s": "6.1e+12", "log10_rate_constant_per_s": {"rev-vdW-DF2": [7.0, 8.1, 8.8], "r²SCAN+rVV10": [7.6, 8.5, 9.2], "optB88-vdW": [6.4, 7.5, 8.3], "RPBE": [6.3, 7.4, 8.3], "range": [1.3, 1.1, 0.9], "range_without_RPBE": [1.2, 1.0, 0.9]}}, "backward": {"rev-vdW-DF2_zero_point_change_to_the_top_eV": -0.01, "rev-vdW-DF2_prefactor_over_the_top_at_300_°C_per_s": "2.3e+12", "log10_rate_constant_per_s": {"rev-vdW-DF2": [11.1, 11.3, 11.5], "r²SCAN+rVV10": [10.9, 11.1, 11.3], "optB88-vdW": [11.0, 11.2, 11.4], "RPBE": [11.0, 11.3, 11.4], "range": [0.2, 0.2, 0.2], "range_without_RPBE": [0.2, 0.2, 0.2]}}, "from_the_gas": {"about": "Of an ideal gas that is trapped at every collision, and then either leaves or takes this step, on 15 sites a nm².", "collisions_per_site_and_s_at_10_Pa": [9100.0, 8300.0, 7600.0], "log10_chance_per_collision": {"rev-vdW-DF2": [0.0, 0.0, 0.0], "r²SCAN+rVV10": [0.0, 0.0, 0.0], "optB88-vdW": [0.0, 0.0, 0.0], "RPBE": [-0.1, -0.3, -0.6], "range": [0.1, 0.3, 0.6], "range_without_RPBE": [0.0, 0.0, 0.0]}}}, "in_rev-vdW-DF2": {"apart": {"AlH(CH3)Cl*": "Al to 2 Al and 2 Ni; Cl to 1 Al; H to 1 Ni", "AlH(CH3)*": "Al to 2 Al and 2 Ni; H to 1 Ni", "Cl*": "Cl to 1 Al and 2 Ni"}, "along_the_path": {"before": {"eV_against_the_top_on_the_structures_mesh": -0.58, "parting_Al1–Cl6_Å": 2.28, "bonded": "Al to 2 Al and 2 Ni; Cl to 1 Al; H to 1 Ni"}, "top": {"eV_against_the_top_on_the_structures_mesh": 0.0, "parting_Al1–Cl6_Å": 4.12, "bonded": "Al to 2 Al and 2 Ni; Cl to 2 Al and 2 Ni; H to 1 Ni"}, "after": {"eV_against_the_top_on_the_structures_mesh": -0.15, "parting_Al1–Cl6_Å": 4.58, "bonded": "Al to 2 Al and 2 Ni; Cl to 1 Al and 1 Ni; H to 1 Ni"}}, "at_the_top": {"bonds_to_the_slab_Å": {"Al1–Ni(s)": [2.35, 2.4], "Al1–Al(s)": [2.81, 2.84], "Cl6–Ni(s)": [2.44, 2.44], "Cl6–Al(s)": [2.72, 2.76], "H7–Ni(s)": [1.55]}, "own_bonds_Å": {"Al1–C2": 1.96, "C2–H3": 1.1, "C2–H4": 1.1, "C2–H5": 1.1, "Al1–H7": 1.88}, "bader_charge_e": -0.02, "bader_charges_e": {"Al1": 1.77, "C2": -0.73, "H3": 0.01, "H4": 0.01, "H5": 0.01, "Cl6": -0.65, "H7": -0.45}, "work_function_eV": {"clean": 4.89, "with_it": 4.58}, "d_band_centre_of_the_bonded_atoms_when_clean_eV": -1.53, "largest_move_of_a_slab_atom_Å": 0.26, "wavenumbers_cm-1": "87i 35i 57 85 105 148 178 182 239 271 634 642 653 837 1172 1395 1396 1634 2942 3015 3025", "structure_Å": "Al1 0.00 0.00 1.85; C2 -0.16 -0.23 3.78; H3 0.29 -1.18 4.10; H4 0.33 0.59 4.33; H5 -1.22 -0.26 4.08; Cl6 -3.27 2.50 1.74; H7 1.01 1.57 1.60; Al(s) -1.62 1.29 -0.10; Al(s) 1.78 -1.10 -0.04; Ni(s) 0.88 1.34 0.07; Ni(s) -0.78 -1.05 -0.12; Al(s) -4.96 3.69 -0.02; Ni(s) -2.40 3.71 -0.18; Ni(s) -4.14 1.26 -0.18"}}, "notes": ["No barrier was sought between the gas and its adsorbed state."], "run_times": ["a search for a fragment's poses with the learned potential PET-MAD (71 atoms): 443 s on 16 vCPUs (AMD EPYC).", "a search for a step's saddles with the learned potential PET-MAD (71 atoms): 895 s on 16 vCPUs (AMD EPYC).", "rev-vdW-DF2 search for a saddle and its ends in our DFT code, with the learned potential PET-MAD choosing the steps, 2 runs (71 atoms): 146 to 2,114 s each on 16 vCPUs (AMD EPYC).", "rev-vdW-DF2 relaxation of a slab in our DFT code (64 atoms): 23 s on 16 vCPUs (AMD EPYC).", "rev-vdW-DF2 single point on a slab in our DFT code, with a search for lower electronic states, 3 runs (64 to 71 atoms): 12 to 253 s each on 16 vCPUs (AMD EPYC).", "r²SCAN+rVV10 single point on a slab in our DFT code, with a search for lower electronic states, 2 runs (64 to 71 atoms): 68 to 146 s each on 16 vCPUs (AMD EPYC).", "optB88-vdW single point on a slab in our DFT code, with a search for lower electronic states, 2 runs (64 to 71 atoms): 25 to 54 s each on 16 vCPUs (AMD EPYC).", "RPBE single point on a slab in our DFT code, with a search for lower electronic states, 2 runs (64 to 71 atoms): 17 to 41 s each on 16 vCPUs (AMD EPYC).", "searches for saddles and their ends with a learned potential, and not DFT (71 atoms): 24 s on one shared H100.", "rev-vdW-DF2 force constants of an adsorbate by finite differences in our DFT code, 2 runs (71 atoms): 292 to 415 s each on 16 vCPUs (AMD EPYC)."]}